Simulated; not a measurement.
{"material": "amorphous Ni₅₇.₅Nb₄₂.₅", "nominal_atomic_percent": {"Nb": 42.5, "Ni": 57.5}, "how_its_cells_were_made": "The learned potential PET-MAD-S 1.6 cooled 6 melts of about 99 atoms (starting temperature 1800 to 2100 K) at 15 to 17 K/ps, with its pressure corrected to DFT's, to 45% of their starting temperature, and then to 300 K in a few ps. VASP, in r²SCAN at one k-point, without spin, then relaxed each glass's atoms and volume at 0 K. So fast a quench leaves more disorder than a real glass has, and the composition may really crystallise or unmix.", "cell": "Number 5 of 6. One cell's values scatter about the glass's.", "atoms_in_the_cell": {"Nb": 42, "Ni": 56}, "structure": {"method": "A learned potential's quench, relaxed in r²SCAN by VASP.", "cubic_cell_side_angstrom": 11.049, "positions_angstrom": {"Nb": [[2.8, 2.96, 10.35], [5.57, 5.07, 9.51], [10.31, 3.45, 3.01], [7.03, 2.36, 9.13], [1.03, 10.11, 8.47], [6.57, 1.88, 2.24], [2.73, 8.29, 6.43], [9.36, 6.19, 2.87], [9.21, 0.27, 9.89], [2.41, 10.57, 2.59], [2.91, 9.82, 10.81], [8.05, 8.59, 2.7], [3.63, 2.58, 2.43], [6.57, 5.9, 3.51], [9.78, 4.72, 0.42], [8.09, 6.92, 11.02], [6.68, 6.43, 6.56], [3.95, 4.98, 6.65], [7.33, 0.22, 5.13], [3.74, 7.18, 10.54], [0.12, 7.67, 5.23], [1.78, 3.5, 4.67], [4.54, 9.68, 4.45], [3.69, 0.16, 6.68], [3.54, 6.25, 2.5], [0.12, 10.4, 0.66], [5.99, 9.16, 0.48], [11.0, 9.01, 2.93], [6.15, 3.22, 4.75], [9.95, 1.05, 7.31], [0.84, 6.03, 2.77], [1.33, 5.86, 10.93], [8.53, 4.55, 5.38], [1.93, 2.96, 7.56], [8.81, 9.09, 7.11], [10.9, 0.61, 4.28], [5.84, 9.3, 7.3], [5.2, 0.44, 9.57], [11.0, 2.29, 0.37], [8.29, 4.76, 8.58], [1.05, 5.67, 7.33], [9.05, 0.5, 2.09]], "Ni": [[10.4, 7.55, 0.84], [10.91, 5.18, 5.06], [0.09, 7.98, 7.77], [10.97, 9.98, 6.3], [8.51, 2.14, 4.21], [5.0, 1.02, 4.15], [2.61, 1.16, 4.41], [3.75, 9.36, 8.62], [5.81, 1.44, 6.79], [7.07, 0.38, 0.26], [5.28, 2.61, 0.03], [4.61, 7.07, 5.06], [2.28, 0.98, 0.43], [5.7, 8.03, 2.95], [9.54, 6.35, 6.97], [5.75, 6.53, 0.93], [1.25, 0.97, 6.41], [8.11, 2.45, 6.66], [0.6, 1.41, 9.23], [5.54, 4.23, 2.06], [9.73, 8.81, 9.59], [10.24, 6.36, 9.4], [0.58, 4.08, 9.42], [1.77, 8.05, 1.36], [2.85, 0.75, 8.91], [2.44, 8.14, 3.73], [3.94, 8.84, 1.82], [2.22, 7.38, 8.66], [9.17, 9.68, 4.63], [5.93, 7.67, 9.58], [7.12, 4.47, 0.28], [4.46, 7.09, 7.83], [3.93, 2.63, 5.78], [4.61, 0.35, 1.2], [10.28, 3.97, 7.37], [4.16, 4.62, 4.18], [1.85, 10.06, 5.01], [4.37, 2.84, 8.4], [10.54, 2.73, 5.49], [7.97, 3.98, 2.57], [3.03, 5.04, 9.03], [6.23, 3.9, 7.17], [1.65, 3.95, 1.68], [2.26, 6.09, 4.99], [1.1, 1.69, 2.47], [6.77, 8.64, 5.07], [7.55, 0.21, 7.74], [7.37, 9.62, 9.48], [6.29, 10.46, 2.73], [8.45, 2.46, 0.47], [7.99, 7.3, 8.56], [3.89, 4.78, 0.46], [8.64, 7.25, 4.95], [9.61, 2.76, 9.33], [0.86, 8.32, 10.24], [8.66, 9.47, 0.55]]}}, "density": {"method": "The volume that VASP's r²SCAN gave after the learned potential's quench.", "known_error": "Against 31 measured amorphous metals it was 3% high on average, and its root-mean-square error in a change was 9%.", "g_per_cm3": 8.85}, "resistivity": {"method": "Calculated by the Kubo–Greenwood formula, in r²SCAN without spin, by our plane-wave PAW DFT code, at 500 eV on a shifted 3×3×3 mesh. The formula's delta function is broadened to a half-width of 0.1 eV at 1/e of its height. The conductivity is averaged over the axes. The structure is VASP's relaxed one, with no thermal motion, so the temperature enters only by the Fermi function. Spin–orbit coupling, localisation beyond the cell, and a real sample's impurities, voids and surfaces are left out.", "known_error": "It narrowly missed our bar on 93 measured amorphous metals with under 40% of Mn, Fe and Co. It was about 10% low on average, and the root-mean-square error of the logarithm was 26% (32% among films), against 53% for one constant. By a split made afterwards, the 71 that are based on transition metals give 21% against 28%, with 83% of clearly different pairs in the right order, where our bar is 85%. All ten that measure over 300 µΩ cm came out at 0.4 to 0.7 of that. Only one of the 93 held nitrogen, and none was a boride or phosphide of an early transition metal.", "at_300_k_microohm_cm": 151.0, "at_other_broadenings_microohm_cm": {"0.05 eV": 153.0, "0.2 eV": 150.0, "0.4 eV": 144.0}, "notes_on_the_results": {"cautions": ["Among the checked alloys that were calculated at 100 to 200 µΩ cm, one constant did as well as this method (22%), so a small difference from another such alloy may not be real."]}}, "density_of_states": {"method": "Our sums over the same levels, in r²SCAN without spin, by our plane-wave PAW DFT code, each broadened by exp(−x²/s²) with s = 0.15 eV, and counting both spins.", "known_error": "It wasn't checked against measurements. A measured Sommerfeld coefficient is larger than the bare one, by the electrons' coupling to vibrations and spins.", "at_the_fermi_level_per_ev_and_atom": 0.86}, "run_times": ["r²SCAN ground state and Kubo–Greenwood sums in our DFT code (98 atoms): 261 s on 16 vCPUs (AMD EPYC)."]}